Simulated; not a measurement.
{"material": "amorphous Sr₀.₈Ta₀.₂O₁.₁₁N₀.₁₂ on Si", "family": "amorphous insulators on silicon, germanium and other cubic channels", "design": {"channel": "Si", "host": "Sr", "guest": "Ta", "share": 0.2, "nitrogen": 0.1}, "what": "one periodic stack of amorphous Sr₀.₈Ta₀.₂O₁.₁₁N₀.₁₂ and Si(001), with two interfaces", "formula": "Sr40Ta10N8O69Si88", "method": "A stack is periodic, with two abrupt interfaces on Si(001), and has no native oxide, interlayer, hydrogen or fixed charge. The insulator has just enough extra anions to take the electrons of the faces' cut bonds. The insulator was melted and quenched between the faces by the learned potential PET-MAD, with every mass set to 25 u, under restraints that keep the channel whole, its back bonds free of anions, the anions apart and the film unpolarised. Then r²SCAN relaxed it for up to about eight steps at one k-point, with the channel's inner planes held, and lined up the two sides by the potentials at their atoms. The insulator's edges are medians over 6 cells of the glass alone, which PET-MAD quenched and r²SCAN relaxed. They are from PBE0 with 1/ε∞ of exact exchange, in one snapshot of PET-MAD's zero-point and 300 K vibrations. The channel's edges are HSE06's at r²SCAN's lattice, with the valence edge raised as spin–orbit coupling raises r²SCAN's. The code is our DFT code, but for the channel's lattice and spin–orbit shift and the glass's ε∞, which are VASP's.", "check_against_measurements": {"summary": "This method failed its check, against internal photoemission from one group on 12 channels and photoemission from seven groups on silicon. Between channels, a change in the insulator's conduction edge over the channel's valence edge was 0.68 eV off (root mean square), where 0.5 was allowed and predicting no change gives 0.70. A change of insulator was 0.69 eV off for electrons, against 0.64, and 0.87 for holes, against 0.92. Without silica, both were about twice as far off as predicting no change. Against internal photoemission, the conduction edges of insulators other than silica lay 0.5 eV too low on silicon, on average, and 0.5 eV too high on germanium. Barriers for holes were 0.7 eV too high on average, and Al₂O₃'s and HfO₂'s on silicon 0.9 to 2.3 eV too high. Nine of the alloy channels weren't compared, SiGe among them. The channel's gap, which the barrier for electrons subtracts, is unchecked, as are the density, the permittivity and the bonds.", "properties": {}}, "caveats": ["The potential feels no long-range field, and it sets where the ions near the interface end up, and so the interface's dipole. Melting eight pairs again in r²SCAN moved their mean barriers by up to 0.7 eV, and the standard errors leave that out.", "A stack has a gap if r²SCAN gives it over 0.3 eV at its one k-point. The others are averaged in, and the mean is unsound if they are the majority.", "By our own rule, a cell is partly crystallised if its cations' strongest Bragg peak is over half a perfect crystal's. Glassy ones have 0.15 to 0.4 of it, and some lie between.", "The hybrid's gaps of these glasses can miss those of real films by about 2 eV either way. Silica's is 9.9 eV against a measured 8.9 (Afanas'ev and Stesmans, 2000)."], "this_stack": {"electron_barrier_ev": 0.81, "hole_barrier_ev": 2.636, "r2scan_gap_at_one_k_point_ev": 0.815}, "mean_of_all_stacks": {"electron_barrier_ev": 1.188, "hole_barrier_ev": 2.258, "percent_with_a_gap": 70.0}, "partly_crystallised": false, "strongest_bragg_peak_of_the_cations": 0.204, "mean_atom_of_the_channel_faces": {"bonds_to_insulator_anions": 2.0, "bonds_to_insulator_cations": 0.0, "bonds_along_the_face": 0.0, "share_with_under_four_bonds": 0.0}, "largest_force_left_ev_angstrom": 0.23, "quench_ps": 13.8, "structure_from_learned_potential": {"lattice_angstrom": [[10.88, 0.0, 0.0], [0.0, 10.88, 0.0], [0.0, 0.0, 35.272]], "sites_fractional": [["Si", 0.0219, 0.028, 0.3897], ["Si", 0.2309, 0.2346, 0.3848], ["Si", 0.9808, 0.4816, 0.3894], ["Si", 0.2696, 0.7738, 0.3861], ["Si", 0.4797, 0.9858, 0.3869], ["Si", 0.7661, 0.2841, 0.3899], ["Si", 0.5175, 0.5251, 0.3914], ["Si", 0.7238, 0.7348, 0.3911], ["Si", 0.12, 0.377, 0.348], ["Si", 0.3743, 0.1266, 0.3474], ["Si", 0.1224, 0.8806, 0.3491], ["Si", 0.376, 0.626, 0.3493], ["Si", 0.6242, 0.3851, 0.35], ["Si", 0.8722, 0.1313, 0.3511], ["Si", 0.624, 0.8761, 0.3492], ["Si", 0.8705, 0.6266, 0.3512], ["Si", 0.9978, 0.2498, 0.3092], ["Si", 0.2497, 0.0005, 0.3086], ["Si", 0.998, 0.7499, 0.3108], ["Si", 0.2499, 0.501, 0.31], ["Si", 0.5027, 0.2535, 0.3102], ["Si", 0.751, 0.0018, 0.3107], ["Si", 0.5003, 0.7505, 0.3093], ["Si", 0.7508, 0.503, 0.3095], ["Si", 0.125, 0.125, 0.2699], ["Si", 0.375, 0.375, 0.2699], ["Si", 0.125, 0.625, 0.2699], ["Si", 0.375, 0.875, 0.2699], ["Si", 0.625, 0.125, 0.2699], ["Si", 0.875, 0.375, 0.2699], ["Si", 0.625, 0.625, 0.2699], ["Si", 0.875, 0.875, 0.2699], ["Si", 0.0, 0.0, 0.2313], ["Si", 0.25, 0.25, 0.2313], ["Si", 0.0, 0.5, 0.2313], ["Si", 0.25, 0.75, 0.2313], ["Si", 0.5, 0.0, 0.2313], ["Si", 0.75, 0.25, 0.2313], ["Si", 0.5, 0.5, 0.2313], ["Si", 0.75, 0.75, 0.2313], ["Si", 0.125, 0.375, 0.1928], ["Si", 0.375, 0.125, 0.1928], ["Si", 0.125, 0.875, 0.1928], ["Si", 0.375, 0.625, 0.1928], ["Si", 0.625, 0.375, 0.1928], ["Si", 0.875, 0.125, 0.1928], ["Si", 0.625, 0.875, 0.1928], ["Si", 0.875, 0.625, 0.1928], ["Si", 0.0, 0.25, 0.1542], ["Si", 0.25, 0.0, 0.1542], ["Si", 0.0, 0.75, 0.1542], ["Si", 0.25, 0.5, 0.1542], ["Si", 0.5, 0.25, 0.1542], ["Si", 0.75, 0.0, 0.1542], ["Si", 0.5, 0.75, 0.1542], ["Si", 0.75, 0.5, 0.1542], ["Si", 0.125, 0.125, 0.1157], ["Si", 0.375, 0.375, 0.1157], ["Si", 0.125, 0.625, 0.1157], ["Si", 0.375, 0.875, 0.1157], ["Si", 0.625, 0.125, 0.1157], ["Si", 0.875, 0.375, 0.1157], ["Si", 0.625, 0.625, 0.1157], ["Si", 0.875, 0.875, 0.1157], ["Si", 0.0004, 0.9999, 0.0762], ["Si", 0.2465, 0.2534, 0.0765], ["Si", 0.9937, 0.5056, 0.0776], ["Si", 0.2511, 0.7493, 0.0777], ["Si", 0.4933, 0.0068, 0.078], ["Si", 0.7555, 0.2463, 0.0779], ["Si", 0.5013, 0.4998, 0.0767], ["Si", 0.7517, 0.7487, 0.0764], ["Si", 0.1166, 0.3803, 0.0405], ["Si", 0.3671, 0.1279, 0.0367], ["Si", 0.1296, 0.8755, 0.0388], ["Si", 0.3724, 0.6229, 0.0382], ["Si", 0.6376, 0.3778, 0.0409], ["Si", 0.8788, 0.1255, 0.0367], ["Si", 0.6246, 0.8831, 0.0425], ["Si", 0.8712, 0.6229, 0.035], ["Si", 0.9865, 0.2711, 0.9992], ["Si", 0.2668, 0.9769, 0.9966], ["Si", 0.0218, 0.7361, 0.001], ["Si", 0.2204, 0.5182, 0.0007], ["Si", 0.5221, 0.2408, 0.0059], ["Si", 0.7251, 0.0217, 0.0016], ["Si", 0.4849, 0.7752, 0.0059], ["Si", 0.7745, 0.4667, 0.995], ["O", 0.6612, 0.8858, 0.6877], ["O", 0.3705, 0.7358, 0.6294], ["O", 0.9808, 0.203, 0.8102], ["Ta", 0.6606, 0.4748, 0.6092], ["O", 0.9011, 0.3825, 0.7246], ["O", 0.32, 0.5413, 0.7122], ["Sr", 0.2058, 0.2602, 0.8273], ["Ta", 0.8067, 0.5176, 0.7413], ["O", 0.2631, 0.4556, 0.9616], ["Sr", 0.2714, 0.5352, 0.634], ["Sr", 0.8385, 0.2906, 0.6587], ["O", 0.5307, 0.3053, 0.5313], ["Sr", 0.4166, 0.4963, 0.7726], ["O", 0.4649, 0.4727, 0.4305], ["O", 0.4855, 0.3123, 0.9674], ["O", 0.0974, 0.6648, 0.5887], ["Sr", 0.9979, 0.758, 0.4428], ["O", 0.4699, 0.5621, 0.8744], ["O", 0.2827, 0.2856, 0.4243], ["O", 0.6077, 0.789, 0.8936], ["Sr", 0.1752, 0.1643, 0.4755], ["O", 0.7013, 0.5168, 0.9575], ["O", 0.3857, 0.8814, 0.9904], ["Sr", 0.5161, 0.4016, 0.6904], ["O", 0.2448, 0.6726, 0.5095], ["O", 0.5253, 0.0305, 0.4283], ["N", 0.3074, 0.1803, 0.568], ["O", 0.6425, 0.4695, 0.7517], ["O", 0.0617, 0.422, 0.6453], ["Sr", 0.4087, 0.1813, 0.6349], ["O", 0.9781, 0.8014, 0.9621], ["Ta", 0.3003, 0.8641, 0.8059], ["O", 0.1293, 0.1304, 0.4005], ["O", 0.718, 0.4857, 0.6611], ["O", 0.3235, 0.2653, 0.695], ["Sr", 0.7493, 0.021, 0.4424], ["Ta", 0.5077, 0.7429, 0.8531], ["Ta", 0.3647, 0.3268, 0.5447], ["O", 0.7347, 0.2597, 0.8269], ["O", 0.4958, 0.414, 0.6219], ["O", 0.7096, 0.2424, 0.4302], ["Sr", 0.3014, 0.2293, 0.9339], ["O", 0.9772, 0.9834, 0.4312], ["Sr", 0.9455, 0.0132, 0.5339], ["Sr", 0.0077, 0.9739, 0.8176], ["O", 0.8797, 0.3762, 0.4042], ["O", 0.7535, 0.9647, 0.9599], ["O", 0.84, 0.9463, 0.7755], ["Sr", 0.6791, 0.1575, 0.5609], ["O", 0.4888, 0.8651, 0.5326], ["Sr", 0.7548, 0.7635, 0.5345], ["N", 0.3706, 0.8258, 0.7595], ["Sr", 0.1757, 0.7052, 0.7332], ["O", 0.7769, 0.1138, 0.502], ["Sr", 0.5283, 0.9605, 0.932], ["Sr", 0.4441, 0.7937, 0.6891], ["O", 0.0208, 0.2191, 0.5198], ["Sr", 0.6945, 0.4768, 0.8292], ["Sr", 0.3655, 0.1167, 0.7427], ["Sr", 0.8132, 0.174, 0.7637], ["Ta", 0.8957, 0.2543, 0.8559], ["O", 0.6124, 0.2081, 0.6677], ["Sr", 0.0123, 0.659, 0.8335], ["O", 0.8262, 0.663, 0.7161], ["Sr", 0.8593, 0.3158, 0.487], ["O", 0.4551, 0.0173, 0.6843], ["Sr", 0.764, 0.7394, 0.9429], ["O", 0.1371, 0.7991, 0.7972], ["Sr", 0.1473, 0.3797, 0.7044], ["Sr", 0.1757, 0.8447, 0.6233], ["Sr", 0.9733, 0.0371, 0.9288], ["Sr", 0.1597, 0.7972, 0.9159], ["Sr", 0.049, 0.4155, 0.9233], ["N", 0.6599, 0.6367, 0.5866], ["O", 0.823, 0.1475, 0.8915], ["O", 0.6184, 0.1289, 0.9895], ["Ta", 0.3805, 0.0109, 0.5494], ["O", 0.0029, 0.8611, 0.8767], ["O", 0.8633, 0.5528, 0.7903], ["N", 0.068, 0.772, 0.6791], ["O", 0.7833, 0.9408, 0.5755], ["Ta", 0.2862, 0.5482, 0.8629], ["O", 0.3757, 0.8786, 0.398], ["Sr", 0.6753, 0.258, 0.929], ["N", 0.9805, 0.7855, 0.5152], ["O", 0.4014, 0.2836, 0.7942], ["Ta", 0.0874, 0.6639, 0.534], ["O", 0.3528, 0.0496, 0.4967], ["O", 0.2969, 0.4653, 0.5701], ["O", 0.775, 0.7918, 0.4302], ["O", 0.5034, 0.038, 0.5893], ["O", 0.1256, 0.6315, 0.9869], ["O", 0.5902, 0.6686, 0.8126], ["O", 0.2274, 0.5136, 0.8148], ["O", 0.2537, 0.9106, 0.5634], ["Sr", 0.8889, 0.8806, 0.7073], ["Ta", 0.6283, 0.0602, 0.6961], ["Sr", 0.639, 0.8548, 0.7718], ["O", 0.0137, 0.5138, 0.5225], ["Sr", 0.4889, 0.2541, 0.4558], ["N", 0.8789, 0.3642, 0.9791], ["O", 0.2958, 0.3378, 0.4969], ["O", 0.1408, 0.5951, 0.8886], ["O", 0.8058, 0.0949, 0.6984], ["O", 0.0381, 0.5361, 0.4277], ["Sr", 0.5306, 0.1441, 0.832], ["Sr", 0.939, 0.6145, 0.6438], ["Sr", 0.4056, 0.68, 0.5623], ["O", 0.0547, 0.2321, 0.8821], ["O", 0.2575, 0.0346, 0.8082], ["O", 0.5494, 0.7318, 0.9673], ["O", 0.072, 0.2169, 0.9654], ["O", 0.8771, 0.421, 0.8716], ["N", 0.3261, 0.7439, 0.8542], ["N", 0.7795, 0.357, 0.5915], ["Sr", 0.0463, 0.3641, 0.5713], ["O", 0.2849, 0.3883, 0.8833], ["O", 0.226, 0.0012, 0.9529], ["Sr", 0.4796, 0.528, 0.9462], ["O", 0.6175, 0.6337, 0.4024], ["Sr", 0.6211, 0.8618, 0.6112], ["Sr", 0.3846, 0.8478, 0.4697], ["Sr", 0.2491, 0.508, 0.4522], ["O", 0.4945, 0.9036, 0.8286], ["O", 0.5971, 0.0836, 0.7485], ["O", 0.4978, 0.1477, 0.9004], ["O", 0.2268, 0.7315, 0.4281]]}, "structure_after_r2scan": {"lattice_angstrom": [[10.88, 0.0, 0.0], [0.0, 10.88, 0.0], [0.0, 0.0, 35.272]], "sites_fractional": [["Si", 0.0259, 0.0273, 0.3874], ["Si", 0.2329, 0.2363, 0.383], ["Si", 0.9859, 0.4828, 0.3858], ["Si", 0.2729, 0.7741, 0.3837], ["Si", 0.4817, 0.9873, 0.3857], ["Si", 0.7708, 0.2837, 0.3888], ["Si", 0.5195, 0.5263, 0.3885], ["Si", 0.7279, 0.7347, 0.3891], ["Si", 0.1232, 0.377, 0.3459], ["Si", 0.3764, 0.1276, 0.3465], ["Si", 0.1249, 0.8808, 0.3475], ["Si", 0.3778, 0.6266, 0.3475], ["Si", 0.6259, 0.3824, 0.3493], ["Si", 0.8744, 0.131, 0.3502], ["Si", 0.6266, 0.8776, 0.3486], ["Si", 0.8734, 0.6284, 0.3495], ["Si", 0.9987, 0.2496, 0.3084], ["Si", 0.2515, 0.0017, 0.308], ["Si", 0.9996, 0.7512, 0.3097], ["Si", 0.2516, 0.5017, 0.3087], ["Si", 0.5039, 0.2539, 0.3094], ["Si", 0.7525, 0.0025, 0.31], ["Si", 0.5024, 0.7521, 0.3086], ["Si", 0.7513, 0.5028, 0.309], ["Si", 0.125, 0.125, 0.2699], ["Si", 0.375, 0.375, 0.2699], ["Si", 0.125, 0.625, 0.2699], ["Si", 0.375, 0.875, 0.2699], ["Si", 0.625, 0.125, 0.2699], ["Si", 0.875, 0.375, 0.2699], ["Si", 0.625, 0.625, 0.2699], ["Si", 0.875, 0.875, 0.2699], ["Si", 0.0, 0.0, 0.2313], ["Si", 0.25, 0.25, 0.2313], ["Si", 0.0, 0.5, 0.2313], ["Si", 0.25, 0.75, 0.2313], ["Si", 0.5, 0.0, 0.2313], ["Si", 0.75, 0.25, 0.2313], ["Si", 0.5, 0.5, 0.2313], ["Si", 0.75, 0.75, 0.2313], ["Si", 0.125, 0.375, 0.1928], ["Si", 0.375, 0.125, 0.1928], ["Si", 0.125, 0.875, 0.1928], ["Si", 0.375, 0.625, 0.1928], ["Si", 0.625, 0.375, 0.1928], ["Si", 0.875, 0.125, 0.1928], ["Si", 0.625, 0.875, 0.1928], ["Si", 0.875, 0.625, 0.1928], ["Si", 0.0, 0.25, 0.1542], ["Si", 0.25, 0.0, 0.1542], ["Si", 0.0, 0.75, 0.1542], ["Si", 0.25, 0.5, 0.1542], ["Si", 0.5, 0.25, 0.1542], ["Si", 0.75, 0.0, 0.1542], ["Si", 0.5, 0.75, 0.1542], ["Si", 0.75, 0.5, 0.1542], ["Si", 0.125, 0.125, 0.1157], ["Si", 0.375, 0.375, 0.1157], ["Si", 0.125, 0.625, 0.1157], ["Si", 0.375, 0.875, 0.1157], ["Si", 0.625, 0.125, 0.1157], ["Si", 0.875, 0.375, 0.1157], ["Si", 0.625, 0.625, 0.1157], ["Si", 0.875, 0.875, 0.1157], ["Si", 0.0018, 0.9975, 0.0761], ["Si", 0.2478, 0.2514, 0.0758], ["Si", 0.9963, 0.5027, 0.0769], ["Si", 0.2519, 0.7475, 0.0773], ["Si", 0.4946, 0.0046, 0.0775], ["Si", 0.7561, 0.2454, 0.0774], ["Si", 0.5033, 0.4973, 0.0763], ["Si", 0.7536, 0.7457, 0.076], ["Si", 0.117, 0.3759, 0.0389], ["Si", 0.367, 0.1235, 0.0354], ["Si", 0.1287, 0.8713, 0.0379], ["Si", 0.3713, 0.6174, 0.0379], ["Si", 0.638, 0.3749, 0.0392], ["Si", 0.8793, 0.1215, 0.0365], ["Si", 0.6238, 0.8774, 0.042], ["Si", 0.8722, 0.6179, 0.0337], ["Si", 0.9873, 0.2644, 0.9977], ["Si", 0.2673, 0.969, 0.9954], ["Si", 0.0239, 0.7305, 0.9994], ["Si", 0.2217, 0.5136, 0.9989], ["Si", 0.5241, 0.2344, 0.0045], ["Si", 0.7264, 0.015, 0.0014], ["Si", 0.4839, 0.7679, 0.0056], ["Si", 0.778, 0.4594, 0.9926], ["O", 0.6767, 0.8758, 0.6725], ["O", 0.382, 0.7184, 0.6254], ["O", 0.9902, 0.1773, 0.8076], ["Ta", 0.6651, 0.4393, 0.5925], ["O", 0.907, 0.4178, 0.7101], ["O", 0.3341, 0.5215, 0.7045], ["Sr", 0.2198, 0.2314, 0.8269], ["Ta", 0.7984, 0.5135, 0.739], ["O", 0.2663, 0.4512, 0.9596], ["Sr", 0.2631, 0.5288, 0.6306], ["Sr", 0.8421, 0.2755, 0.6505], ["O", 0.5609, 0.2997, 0.5283], ["Sr", 0.4246, 0.4456, 0.7662], ["O", 0.4671, 0.4766, 0.4281], ["O", 0.4915, 0.3016, 0.9646], ["O", 0.1015, 0.6452, 0.5869], ["Sr", 0.0031, 0.7518, 0.44], ["O", 0.481, 0.5399, 0.8727], ["O", 0.2857, 0.2901, 0.4222], ["O", 0.6116, 0.7728, 0.8925], ["Sr", 0.1794, 0.1757, 0.4744], ["O", 0.7071, 0.5111, 0.9547], ["O", 0.3845, 0.8719, 0.9883], ["Sr", 0.5256, 0.3884, 0.6786], ["O", 0.248, 0.6633, 0.507], ["O", 0.5268, 0.0349, 0.4267], ["N", 0.3236, 0.1813, 0.5655], ["O", 0.6488, 0.4295, 0.7451], ["O", 0.0744, 0.3886, 0.6392], ["Sr", 0.4068, 0.1531, 0.6338], ["O", 0.9808, 0.7939, 0.9597], ["Ta", 0.314, 0.8377, 0.8023], ["O", 0.1321, 0.1312, 0.3983], ["O", 0.7136, 0.4668, 0.6447], ["O", 0.3389, 0.2485, 0.6954], ["Sr", 0.755, 0.02, 0.4403], ["Ta", 0.5193, 0.7183, 0.8514], ["Ta", 0.3979, 0.3258, 0.5476], ["O", 0.7453, 0.2327, 0.8239], ["O", 0.5014, 0.3668, 0.6043], ["O", 0.7177, 0.2425, 0.4296], ["Sr", 0.3085, 0.2159, 0.934], ["O", 0.9813, 0.9766, 0.4281], ["Sr", 0.9592, 0.9881, 0.5336], ["Sr", 0.0236, 0.9479, 0.8148], ["O", 0.8823, 0.3803, 0.3986], ["O", 0.7573, 0.9606, 0.9592], ["O", 0.8554, 0.9226, 0.7711], ["Sr", 0.6708, 0.116, 0.5583], ["O", 0.4547, 0.8536, 0.5329], ["Sr", 0.76, 0.7438, 0.5234], ["N", 0.382, 0.8066, 0.7547], ["Sr", 0.1915, 0.6794, 0.7303], ["O", 0.7827, 0.0866, 0.5021], ["Sr", 0.5304, 0.943, 0.9326], ["Sr", 0.4677, 0.7694, 0.686], ["O", 0.0272, 0.196, 0.5202], ["Sr", 0.7023, 0.4481, 0.8293], ["Sr", 0.3845, 0.0871, 0.7415], ["Sr", 0.8174, 0.1407, 0.7617], ["Ta", 0.9064, 0.2288, 0.8537], ["O", 0.6192, 0.1876, 0.661], ["Sr", 0.0177, 0.6403, 0.8322], ["O", 0.7607, 0.6705, 0.7227], ["Sr", 0.8443, 0.3018, 0.5035], ["O", 0.4653, 0.9945, 0.6817], ["Sr", 0.7653, 0.7311, 0.9443], ["O", 0.1509, 0.7711, 0.7932], ["Sr", 0.1547, 0.3591, 0.6995], ["Sr", 0.1785, 0.8189, 0.6229], ["Sr", 0.9824, 0.0248, 0.9309], ["Sr", 0.1635, 0.7724, 0.9154], ["Sr", 0.0548, 0.3977, 0.9212], ["N", 0.6511, 0.5976, 0.5687], ["O", 0.8314, 0.1246, 0.8892], ["O", 0.6201, 0.1216, 0.9887], ["Ta", 0.3559, 0.0002, 0.5497], ["O", 0.0157, 0.8276, 0.8717], ["O", 0.8644, 0.5301, 0.7874], ["N", 0.0623, 0.7266, 0.6764], ["O", 0.7742, 0.9089, 0.5686], ["Ta", 0.2984, 0.523, 0.8595], ["O", 0.3781, 0.8791, 0.3957], ["Sr", 0.6855, 0.2379, 0.929], ["N", 0.9843, 0.7591, 0.5118], ["O", 0.4156, 0.2457, 0.793], ["Ta", 0.0931, 0.6424, 0.5318], ["O", 0.3275, 0.0335, 0.4972], ["O", 0.2996, 0.459, 0.5677], ["O", 0.7779, 0.7879, 0.4291], ["O", 0.4876, 0.0106, 0.5884], ["O", 0.1278, 0.627, 0.9839], ["O", 0.6085, 0.6443, 0.812], ["O", 0.2485, 0.4811, 0.8109], ["O", 0.2094, 0.9374, 0.5675], ["Sr", 0.8895, 0.8532, 0.7029], ["Ta", 0.6406, 0.0395, 0.6891], ["Sr", 0.6549, 0.8259, 0.7701], ["O", 0.0321, 0.4887, 0.5189], ["Sr", 0.4981, 0.2636, 0.4538], ["N", 0.8802, 0.3552, 0.976], ["O", 0.326, 0.3371, 0.4987], ["O", 0.151, 0.5716, 0.884], ["O", 0.818, 0.0814, 0.6938], ["O", 0.0483, 0.5355, 0.4235], ["Sr", 0.5446, 0.1141, 0.8329], ["Sr", 0.9428, 0.5762, 0.638], ["Sr", 0.4156, 0.6507, 0.5563], ["O", 0.064, 0.2092, 0.8799], ["O", 0.2643, 0.0058, 0.8052], ["O", 0.549, 0.724, 0.9667], ["O", 0.0734, 0.2086, 0.9639], ["O", 0.8865, 0.3964, 0.868], ["N", 0.3369, 0.7163, 0.8494], ["N", 0.7942, 0.3264, 0.5796], ["Sr", 0.0904, 0.3348, 0.567], ["O", 0.2953, 0.3638, 0.8805], ["O", 0.2259, 0.9913, 0.9513], ["Sr", 0.4851, 0.5185, 0.9465], ["O", 0.6217, 0.6327, 0.399], ["Sr", 0.6096, 0.8299, 0.6028], ["Sr", 0.3748, 0.8437, 0.4682], ["Sr", 0.254, 0.5044, 0.4516], ["O", 0.5038, 0.877, 0.8248], ["O", 0.6144, 0.0494, 0.7427], ["O", 0.5057, 0.1278, 0.8991], ["O", 0.2303, 0.7285, 0.4253]]}, "definitions": "The barrier for holes is the channel's valence edge less the insulator's, and that for electrons is the insulator's conduction edge less the channel's. By our own rule, the glass's valence edge passes over one filled level for every 20 anions, which in oxides usually puts it 0.2 to 0.7 eV under the highest, and with nitrogen can put it further. Its conduction edge passes over up to as many empty levels that are spread over fewer than ten atoms.", "run_times": ["r²SCAN and HSE06 on the channel's crystal in our DFT code (8 atoms): 26 s on 16 vCPUs (Intel Xeon).", "melt, quench and vibrations of the glass with PET-MAD, 6 runs (101 atoms): 1,513 to 2,271 s each on 4 vCPUs (AMD EPYC).", "r²SCAN relaxation of the glass in our DFT code, 6 runs (101 atoms): 267 to 800 s each on 16 vCPUs (AMD EPYC, Intel Xeon).", "levels of the glass in our DFT code, once with HSE06 and twice with dielectric-dependent PBE0, 6 runs (101 atoms): 280 to 465 s each on 16 vCPUs (AMD EPYC, Intel Xeon).", "melt and quench of the insulator on the channel with PET-MAD, 10 runs (215 atoms): 377 to 1,113 s each on 16 vCPUs (AMD EPYC, Intel Xeon).", "r²SCAN relaxation of the stack in our DFT code, 10 runs (215 atoms): 126 to 241 s each on 16 vCPUs (AMD EPYC, Intel Xeon)."]}